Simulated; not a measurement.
{"material": "amorphous SiO₂/largely crystalline HfO₂ with an oxide layer of Sn", "family": "dipole layers between amorphous silica and largely crystalline hafnia", "design": {"dopant": "Sn", "codopant": null, "share": 50}, "added_cations_1e14_per_cm2": {"Sn": 7.26}, "method": "Learned potentials made this structure. NEP89 quenched the two films, and PET-MAD relaxed them, and then, with every mass set to 25 u, melted the middle of the stack at 5000 K, held it at 3200 K for 4.5 ps, cooled it to 1400 K in 9 ps and then to 100 K, and relaxed it. r²SCAN at 500 eV (PAW, Γ point, dipole correction) then relaxed it for up to 12 steps, towards 0.12 eV/Å. Atoms tagged 0 stayed where the potentials put them, and those tagged 2 moved as one body. The undoped stacks' and crystalline oxides' values were calculated beforehand in the DFT code, with the same PAW files. A threshold shift is the vacuum step of a blank, which is the same stack with a layer of HfO₂, less this stack's.", "check_against_measurements": "This method missed its check: for six elements, differences between mean shifts were 0.32 V off, where 0.25 was allowed and predicting no change gives 0.44. That supports a large change's direction, and not its size. The other quantities are unchecked. No measured shift was compared for Sn.", "limits": "There is no silicon channel, gate metal or fixed charge, and the layer was put at the interface by hand. The potentials have no explicit long-range electrostatics. PET-MAD's energies favour large dipoles more than r²SCAN's do, so it probably exaggerates differences between layers. The slab's free faces can set its gap. The melt's height is fixed by an assumed volume for each oxide, which the added thickness mostly repeats.", "note": "This is one small glass. Its step scatters from glass to glass by 0.6 to 1.2 V, depending on the layer, so only the mean of many is a prediction. A state's shares are as the DFT code divides it among the atoms, and another division would give other shares.", "zero_of_the_shifts": "The blank only adds HfO₂ to HfO₂, which should shift nothing, yet its vacuum step lies 0.26 ± 0.05 V from that of the stack with no layer, for an unknown cause. So the zero of these shifts is unsure by about that much, and those from the blank were mostly more negative than the measured ones. This layer's mean shift is negative from the blank and positive from the stack with no layer, so the calculation doesn't show which way it moves a threshold.", "threshold_shift_of_all_cells_V": {"mean": -0.005, "standard_error": 0.066, "cells": 121, "mean_from_the_stack_with_no_layer": 0.246}, "left_out_of_the_mean_because": "the gap was under 0.2 eV", "r2SCAN": {"vacuum_step_hafnia_less_silica_eV": -1.102, "slab_gap_eV": 0.032, "highest_filled_state_shares": {"O": 0.96, "Si": 0.01, "Hf": 0.02, "Sn": 0.01}, "lowest_empty_state_shares": {"O": 0.96, "Si": 0.01, "Hf": 0.01, "Sn": 0.02}, "threshold_shift_V": -0.728, "largest_force_left_eV_per_angstrom": 0.751, "dopants": {"Sn": {"effective_coordination_number": 4.8, "oxygen_bond_angstrom": 2.043, "share_of_its_oxygens_on_Si": 0.42, "share_of_its_oxygens_on_Hf": 0.45}}, "Si_O_Si_bridges": 43, "oxygens_on_one_Si": 11, "O_O_bonds": 0}, "structure_from_the_learned_potentials": {"cell_angstrom": [10.5, 10.5, 29.0], "elements": "O O Si O O Si O O O O Si Si O Si O O Si Si Si O Si O O O Si Si O O O O Si Si O O O O Si O O O O O Si O Si Si O Si O O O O Si O O O O O O O O Si O Si Si Si O O Si O O O O O Hf O O O O O O Hf Hf Hf Hf O Hf Hf O O O O O O O Hf O Hf O O O O O O Hf O Hf Hf O O Hf O Hf O O O O O Hf Hf Hf O O Hf O O O Hf O O O Hf Hf O O Hf O O O O Hf Hf O O Sn Sn O O O Sn O O O O O O O Sn Sn O Sn Sn O O O O Sn O", "tags": "100111001101111001110010100101000110100000010100001100010110011111110101211221212111122111112222212112211222112221221111111122221112212212112222111111111111111111111111", "positions_angstrom": [[8.643, 9.534, 12.347], [4.109, 6.675, 7.252], [1.584, 4.051, 7.775], [4.385, 0.058, 13.748], [8.667, 7.476, 14.149], [10.35, 2.437, 12.844], [2.352, 7.379, 5.498], [8.678, 5.124, 7.392], [2.845, 2.012, 10.495], [8.652, 3.463, 9.482], [1.629, 8.667, 6.219], [8.213, 8.969, 13.824], [2.188, 10.454, 12.146], [2.041, 9.083, 9.294], [6.718, 1.214, 13.834], [1.655, 8.47, 7.845], [7.398, 9.168, 8.308], [3.532, 8.078, 10.912], [7.785, 10.281, 11.198], [2.283, 4.51, 11.774], [3.836, 0.393, 6.077], [2.869, 3.189, 7.307], [0.828, 3.326, 13.716], [0.127, 3.354, 7.611], [5.96, 3.993, 12.496], [7.943, 5.652, 6.028], [7.91, 9.407, 5.208], [8.696, 9.703, 15.226], [6.96, 10.434, 7.388], [1.947, 7.907, 10.42], [5.672, 6.67, 7.671], [6.789, 10.482, 5.767], [5.194, 10.15, 5.527], [1.307, 10.486, 9.667], [3.818, 8.584, 12.368], [5.534, 3.272, 6.433], [5.921, 10.428, 13.328], [0.074, 8.82, 5.731], [6.182, 8.06, 8.367], [6.534, 6.389, 6.34], [7.602, 4.289, 5.156], [2.514, 9.981, 5.825], [3.943, 3.288, 6.077], [3.675, 9.349, 9.711], [9.007, 8.393, 5.934], [2.894, 9.799, 13.503], [3.984, 0.674, 7.682], [2.973, 6.073, 6.246], [8.116, 2.613, 7.058], [3.692, 1.853, 5.323], [9.14, 3.301, 12.148], [1.701, 4.194, 9.363], [9.042, 3.619, 7.906], [3.614, 4.779, 5.423], [7.008, 1.477, 5.123], [4.352, 6.833, 10.274], [8.846, 6.849, 5.381], [0.506, 1.853, 11.448], [6.677, 3.004, 11.368], [8.65, 8.45, 7.532], [5.913, 5.393, 8.64], [1.678, 0.901, 10.989], [8.386, 1.189, 10.733], [8.225, 2.791, 10.922], [2.747, 3.715, 10.487], [5.166, 5.431, 10.144], [4.764, 5.617, 16.027], [4.236, 4.111, 9.989], [7.038, 2.917, 5.892], [7.785, 9.444, 9.813], [1.665, 5.462, 6.997], [6.845, 4.139, 13.84], [0.53, 5.972, 23.871], [1.548, 4.247, 17.95], [2.849, 4.265, 19.754], [8.17, 7.713, 21.862], [5.45, 0.718, 22.057], [5.366, 2.253, 16.273], [8.215, 2.461, 23.817], [1.626, 2.657, 19.975], [0.525, 2.472, 23.876], [5.443, 9.288, 18.05], [3.023, 7.499, 19.623], [0.27, 6.057, 18.489], [5.977, 5.951, 17.496], [0.523, 9.474, 23.877], [6.922, 4.212, 23.444], [7.963, 7.695, 19.785], [7.588, 5.78, 16.317], [4.207, 4.359, 18.228], [6.773, 9.306, 19.822], [4.607, 7.474, 18.377], [8.17, 4.21, 21.859], [8.215, 9.458, 23.823], [5.45, 4.217, 22.054], [1.672, 7.723, 23.448], [0.2, 0.72, 22.06], [2.847, 0.912, 19.726], [2.92, 7.729, 21.861], [4.196, 2.5, 20.225], [9.253, 7.729, 18.211], [8.17, 0.709, 21.864], [5.45, 7.72, 22.056], [9.338, 2.367, 20.137], [5.433, 2.571, 18.419], [0.198, 7.722, 22.061], [4.334, 2.468, 22.343], [6.921, 7.713, 23.447], [6.236, 0.7, 18.35], [6.845, 8.026, 17.307], [1.67, 0.722, 23.451], [8.22, 5.957, 23.817], [9.586, 2.467, 22.346], [6.862, 2.509, 19.96], [5.774, 2.466, 23.871], [2.966, 9.474, 23.822], [6.761, 4.025, 17.984], [9.593, 4.296, 18.383], [8.015, 4.223, 19.641], [8.561, 7.38, 16.157], [0.214, 2.506, 18.501], [2.237, 0.425, 14.654], [8.522, 2.244, 16.118], [7.837, 0.678, 19.694], [2.921, 4.22, 21.858], [2.971, 5.972, 23.812], [2.968, 2.475, 23.82], [9.588, 5.966, 22.345], [0.703, 1.766, 16.725], [3.505, 1.615, 17.96], [4.094, 5.903, 20.349], [9.584, 9.469, 22.349], [6.919, 0.712, 23.449], [9.312, 9.476, 20.248], [5.777, 5.966, 23.868], [4.338, 5.969, 22.34], [10.422, 6.533, 16.366], [0.2, 4.217, 22.06], [6.912, 6.027, 19.511], [3.805, 9.538, 19.912], [1.675, 4.22, 23.446], [4.333, 9.47, 22.347], [5.772, 9.465, 23.875], [2.921, 0.726, 21.865], [9.879, 0.784, 15.676], [4.767, 0.88, 9.503], [1.075, 0.482, 19.087], [9.123, 0.515, 18.089], [1.147, 8.092, 19.149], [2.632, 4.098, 13.67], [9.836, 1.206, 13.736], [4.303, 9.948, 16.621], [1.644, 5.858, 19.953], [2.192, 5.67, 14.889], [4.473, 3.52, 12.935], [9.396, 6.037, 20.231], [6.228, 10.375, 11.695], [10.442, 9.489, 18.472], [1.509, 7.613, 15.75], [6.584, 9.066, 13.89], [3.018, 4.881, 16.595], [3.527, 1.192, 15.949], [3.026, 3.171, 15.454], [2.184, 8.454, 14.154], [5.956, 5.357, 11.552], [2.291, 6.7, 17.41], [6.932, 2.673, 15.139], [0.494, 9.323, 16.511]]}, "structure_after_r2SCAN": {"cell_angstrom": [10.5, 10.5, 29.0], "elements": "O O Si O O Si O O O O Si Si O Si O O Si Si Si O Si O O O Si Si O O O O Si Si O O O O Si O O O O O Si O Si Si O Si O O O O Si O O O O O O O O Si O Si Si Si O O Si O O O O O Hf O O O O O O Hf Hf Hf Hf O Hf Hf O O O O O O O Hf O Hf O O O O O O Hf O Hf Hf O O Hf O Hf O O O O O Hf Hf Hf O O Hf O O O Hf O O O Hf Hf O O Hf O O O O Hf Hf O O Sn Sn O O O Sn O O O O O O O Sn Sn O Sn Sn O O O O Sn O", "tags": "100111001101111001110010100101000110100000010100001100010110011111110101211221212111122111112222212112211222112221221111111122221112212212112222111111111111111111111111", "positions_angstrom": [[8.863, 9.393, 12.29], [4.109, 6.675, 7.252], [1.584, 4.051, 7.775], [4.649, -0.002, 13.758], [8.701, 7.309, 14.045], [10.423, 2.422, 12.911], [2.352, 7.379, 5.498], [8.678, 5.124, 7.392], [2.896, 1.901, 10.445], [8.734, 3.442, 9.48], [1.629, 8.667, 6.219], [8.507, 8.882, 13.819], [2.457, 10.387, 12.202], [2.048, 9.017, 9.304], [6.817, 1.528, 13.95], [1.655, 8.47, 7.845], [7.398, 9.168, 8.308], [3.613, 7.997, 10.792], [7.997, 10.245, 11.205], [2.42, 4.32, 11.767], [3.836, 0.393, 6.077], [2.869, 3.189, 7.307], [0.948, 3.257, 13.798], [0.127, 3.354, 7.611], [6.132, 3.915, 12.412], [7.943, 5.652, 6.028], [7.91, 9.407, 5.208], [9.345, 9.425, 15.128], [6.96, 10.434, 7.388], [1.994, 7.869, 10.467], [5.672, 6.67, 7.671], [6.789, 10.482, 5.767], [5.194, 10.15, 5.527], [1.33, 10.388, 9.778], [4.115, 8.538, 12.198], [5.534, 3.272, 6.433], [6.258, 10.642, 13.431], [0.074, 8.82, 5.731], [6.182, 8.06, 8.367], [6.534, 6.389, 6.34], [7.602, 4.289, 5.156], [2.514, 9.981, 5.825], [3.943, 3.288, 6.077], [3.71, 9.246, 9.614], [9.007, 8.393, 5.934], [3.271, 9.535, 13.382], [3.984, 0.674, 7.682], [2.973, 6.073, 6.246], [8.116, 2.613, 7.058], [3.692, 1.853, 5.323], [9.33, 3.315, 12.091], [1.728, 4.167, 9.372], [9.042, 3.619, 7.906], [3.614, 4.779, 5.423], [7.008, 1.477, 5.123], [4.302, 6.678, 10.227], [8.846, 6.849, 5.381], [0.66, 1.702, 11.632], [6.848, 2.917, 11.313], [8.65, 8.45, 7.532], [5.913, 5.393, 8.64], [1.799, 0.792, 11.06], [8.651, 1.137, 10.75], [8.399, 2.736, 10.904], [2.806, 3.594, 10.412], [5.176, 5.317, 10.096], [5.411, 4.719, 15.888], [4.294, 3.967, 9.919], [7.038, 2.917, 5.892], [7.806, 9.447, 9.814], [1.665, 5.462, 6.997], [7.082, 4.271, 13.659], [1.072, 5.54, 23.738], [2.012, 3.78, 17.842], [3.298, 3.83, 19.684], [8.712, 7.281, 21.73], [5.992, 0.286, 21.925], [5.636, 1.99, 16.297], [8.757, 2.03, 23.684], [2.095, 2.212, 19.922], [1.067, 2.04, 23.744], [5.912, 8.842, 17.898], [3.489, 7.081, 19.505], [0.751, 5.629, 18.346], [6.383, 5.528, 17.479], [1.065, 9.043, 23.745], [7.465, 3.781, 23.311], [8.533, 7.277, 19.68], [7.985, 5.158, 16.149], [4.643, 3.927, 18.179], [7.254, 8.821, 19.642], [5.044, 7.015, 18.189], [8.712, 3.779, 21.726], [8.757, 9.026, 23.69], [5.992, 3.786, 21.921], [2.214, 7.291, 23.316], [0.742, 0.288, 21.928], [3.242, 0.456, 19.619], [3.462, 7.297, 21.729], [4.659, 2.027, 20.102], [9.703, 7.307, 17.979], [8.712, 0.278, 21.732], [5.992, 7.289, 21.923], [9.832, 1.928, 19.944], [5.858, 2.109, 18.367], [0.74, 7.291, 21.929], [4.876, 2.037, 22.21], [7.463, 7.282, 23.314], [6.653, 0.247, 18.257], [7.25, 7.531, 17.041], [2.212, 0.291, 23.319], [8.762, 5.525, 23.684], [10.128, 2.035, 22.213], [7.368, 2.051, 19.858], [6.316, 2.034, 23.738], [3.508, 9.042, 23.689], [7.145, 3.639, 17.982], [10.047, 3.901, 18.249], [8.508, 3.777, 19.544], [8.904, 6.822, 15.946], [0.733, 2.153, 18.394], [2.503, -0.145, 14.755], [8.481, 2.245, 16.209], [8.295, 0.21, 19.562], [3.463, 3.789, 21.725], [3.513, 5.541, 23.68], [3.51, 2.044, 23.687], [10.13, 5.535, 22.212], [0.787, 1.416, 16.57], [3.862, 1.172, 17.862], [4.579, 5.492, 20.197], [10.126, 9.038, 22.216], [7.461, 0.281, 23.316], [9.818, 9.066, 20.052], [6.319, 5.535, 23.735], [4.88, 5.538, 22.207], [10.865, 6.165, 16.112], [0.742, 3.786, 21.927], [7.437, 5.636, 19.371], [4.259, 9.095, 19.694], [2.217, 3.788, 23.314], [4.875, 9.038, 22.214], [6.315, 9.034, 23.742], [3.463, 0.295, 21.732], [9.67, 0.758, 15.715], [4.849, 0.797, 9.447], [1.461, 0.104, 18.887], [9.4, -0.045, 17.804], [1.59, 7.659, 18.983], [2.852, 3.715, 13.576], [9.746, 1.273, 13.796], [4.78, 9.514, 16.467], [2.099, 5.434, 19.826], [2.81, 5.318, 14.798], [4.71, 3.314, 12.914], [9.92, 5.636, 20.077], [6.506, 10.464, 11.818], [10.907, 9.078, 18.221], [2.063, 7.122, 15.623], [6.972, 9.344, 14.105], [3.522, 4.314, 16.492], [3.999, 0.759, 15.867], [3.262, 2.647, 15.294], [2.71, 8.107, 14.047], [5.986, 5.261, 11.476], [2.792, 6.155, 17.275], [6.986, 3.113, 15.244], [1.416, 8.853, 16.469]]}, "run_times": ["melt and quench of 2 cells with the learned potential PET-MAD, 64 runs (168 atoms): 2,210 to 6,397 s each on 4 vCPUs (AMD EPYC, Intel Xeon).", "r²SCAN relaxation, 126 runs (168 atoms): 108 to 1,826 s each on 16 vCPUs (AMD EPYC, Intel Xeon).", "HSE06 single point, 4 runs (168 atoms): 455 to 894 s each on 16 vCPUs (AMD EPYC, Intel Xeon)."]}